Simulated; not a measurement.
{"formula": "Li4Pa3NpTe8", "space_group": "R-3m", "property": "electric field gradients and quadrupole couplings", "method": {"name": "r²SCAN+rVV10", "program": "dft", "known_error": "In our tests on 74 crystals, none a known magnet or with a U, 83 quadrupole couplings lay typically 10% from the measured ones, but small ones can be far off, and in four salts with nearly degenerate d orbitals Fe's Mössbauer splittings were mostly 1.6 to 3 times too large."}, "notes": ["The gradients are for atoms at rest. Vzz is the tensor's principal value of largest size. A coupling is the size of eQVzz/h, for the isotope's tabulated quadrupole moment Q (Stone, IAEA, INDC(NDS)-0833, 2021). A site's number counts its element's sites in the structure's order.", "Spin–orbit coupling is left out, which can move the gradients at and beside Pa, Np and Te. In our tests it moved some heavy elements' by next to nothing, and Bi's in Bi₂Se₃ by over half.", "The gradients are those of the magnetic state, whose order, uneven filling of the orbitals or slight distortion can give a site a gradient or an asymmetry that the structure's symmetry forbids. Where it makes a site's atoms differ, the largest is given. An NQR line leaves out the hyperfine field of that order, which would split it.", "The remaining notes are on the crystal's structure and ground state.", "Few compounds of Pa have been made, so a missing competing phase is likelier than usual.", "A partly filled 5f shell has several states in r²SCAN, and a calculation can end in one that is up to 0.1 eV per atom above the lowest, with another gap and another ranking of the magnetic orders.", "The ground state's moments on protactinium and neptunium are the spins alone, without the orbital moments that spin–orbit coupling brings. The real moments on protactinium and neptunium, and their order, may be quite different, or they may vanish.", "With spin–orbit coupling a gap in r²SCAN+rVV10 is usually too narrow, so it needn't be nearer the real one than the gap without.", "r²SCAN+rVV10 can choose the wrong magnetic order, or give one to a crystal that really has none."], "caution": "Some of these results are doubtful; see the notes after them.", "values": {"sites": {"Li1": {"Vzz_1e21_V_per_m2": 0.0}, "Li2": {"Vzz_1e21_V_per_m2": -0.013, "asymmetry": 0.14, "Vzz_axis": "towards a neighbouring Te", "isotope": "7Li", "quadrupole_coupling_size_MHz": 0.013, "highest_NQR_line_MHz": 0.006}, "Pa": {"Vzz_1e21_V_per_m2": null}, "Np": {"Vzz_1e21_V_per_m2": null}, "Te1": {"Vzz_1e21_V_per_m2": -2.14, "asymmetry": 0.0}, "Te2": {"Vzz_1e21_V_per_m2": -2.89, "asymmetry": 0.97}}}, "structure": {"cell": {"a": 8.605, "c": 21.553}, "sites": [["Li", "3a", 0, 0, 0], ["Li", "9e", 0.5, 0, 0], ["Pa", "9d", 0.5, 0, 0.5], ["Np", "3b", 0, 0, 0.5], ["Te", "6c", 0, 0, 0.2552], ["Te", "18h", 0.1664, 0.8336, 0.0786]], "relaxed_in": "r²SCAN+rVV10", "starting_structure": "a calculated one from the Alexandria database"}, "ground_state": {"method": "r²SCAN+rVV10", "program": "dft", "energy_above_hull_meV_per_atom": 29, "magnetic_order": "antiferromagnetic"}, "notes_on_the_results": {"notes": ["In 10²¹ V/m², Vzz comes out as −14.6 (asymmetry 0.34) at Pa and +1.47 (asymmetry 0.00) at Np. That isn't given as a value, since the f shell may be partly filled, and this calculation can't be relied on for which of its orbitals are filled.", "At Li1, Vzz is under 0.005 in size, and is counted as zero.", "Where the asymmetry is near 1, Vzz's sign and axis say little.", "The remaining notes are on the crystal's structure and ground state.", "In r²SCAN+rVV10, a gap as narrow as this crystal's is often half the real one, or less."]}, "run_times": {"this_property": ["r²SCAN+rVV10 single point with electric field gradients (32 atoms, 256 k-points, spin-polarised): 11 min on 16 vCPUs (Intel Xeon)."]}}